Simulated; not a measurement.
{"formula": "V2FePt3", "space_group": "Cmmm", "property": "surface energy and work function", "of": {"face": "(1 3 1)", "termination": "V2FePt3, with V2FePt3 at 2.22 Å beneath it as cut"}, "method": {"name": "r²SCAN on a slab", "program": "dft", "known_error": "In our r²SCAN tests on four faces of Fe and Ni, work functions were 0.25 to 1.0 eV too low, and Fe's mean surface energy matched measurement; other magnets' are untested."}, "notes": ["The slab was started in the crystal's magnetic order, and no other was tried at the face.", "The surface stress is rough: in our test on one face of a metal, it went from 0.8 to 1.9 N/m with the mesh and the thickness.", "The moments are sizes, for each element's outermost atoms, however deep those lie. Each is within a sphere whose radius is about 0.4 of its atom's shortest bond, so a change in that bond at the face changes the value by that alone.", "The cut breaks 20.8 V–Pt (2.70 to 2.74 Å), 10.4 Fe–Pt (2.71 to 2.72 Å), 7.8 Pt–Pt (2.72 to 2.74 Å), 5.2 V–Fe (2.71 Å) and 2.6 V–V (2.75 Å) bonds per nm², for the two new faces together.", "The slab is bare and stoichiometric. A learned potential (PET-OMat) chose its cut and starting positions, from which r²SCAN relaxed it. A reconstruction may have been missed, and no other thickness was tried.", "The values leave out spin–orbit coupling.", "The remaining notes are on the crystal's structure and ground state.", "r²SCAN puts the magnetic metals Cr, Fe and Co too low in energy beside many of their compounds, so one that has been made can seem unstable, most of all where that element is among its competing phases.", "r²SCAN can give a metal moments that are too large, or that the real one lacks, and can choose the wrong order.", "r²SCAN's large moments on V made several metals' volumes over 5% too large in our tests."], "structure": {"cell": {"a": 3.859, "b": 11.538, "c": 3.834}, "sites": [["V", "4i", 0, 0.3348, 0], ["Fe", "2a", 0, 0, 0], ["Pt", "2c", 0.5, 0, 0.5], ["Pt", "4j", 0, 0.1657, 0.5]], "relaxed_in": "r²SCAN", "starting_structure": "a calculated one from the Alexandria database", "slab": {"atoms": 60, "thickness_A": 11.1, "surface_cell": {"a": 5.44, "b": 14.4, "gamma": 78.9}}}, "values": {"surface_energy_J_per_m2": 2.09, "work_function_eV": 4.78, "tensile_surface_stress_averaged_over_directions_N_per_m": 2.2, "outer_atoms_move_out_from_slab_middle_A": {"V": -0.01, "Pt": -0.04, "Fe": -0.1}, "moment_within_spheres_of_topmost_atoms_μB": {"V": 2.02, "Fe": 3.21}, "their_moment_within_spheres_in_the_crystal_μB": {"V": 1.76, "Fe": 3.15}}, "ground_state": {"method": "r²SCAN", "program": "dft", "energy_above_hull_meV_per_atom": 29, "magnetic_order": "antiferromagnetic"}, "run_times": {"this_property": ["The learned potential PET-OMat, first guess at the structure, which DFT may not use (12 atoms): 9 s on 4 vCPUs (AMD EPYC).", "The learned potential PET-OMat, screening and relaxations of candidate slabs, 3 runs (at most 96 atoms): from 27 s (1 face) to 2.0 min (13 faces) on 16 vCPUs (AMD EPYC), summing to 3.0 min.", "r²SCAN relaxation in a fixed cell, 3 runs (spin-polarised, cell with vacuum, 5 steps): from 25 s (12 atoms, 100 k-points) to 6.1 min (36 atoms, 40 k-points) on 16 vCPUs, summing to 12 min.", "r²SCAN single point, 6 runs (spin-polarised): from 19 s (12 atoms, 1,190 k-points) to 4.1 min (60 atoms, 40 k-points, cell with vacuum) on 16 vCPUs, summing to 12 min.", "Together these used 7.1 vCPU-hours.", "These runs were for 3 cuts of its faces together."]}}